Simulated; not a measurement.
{"formula": "Mn4O(PO4)2", "space_group": "P2_1/c", "property": "relaxed structure and formation energy", "method": {"name": "r²SCAN+U (U = 1.7 eV on Mn)", "program": "dft", "known_error": "On oxides and halides with a U in our tests, it missed measured formation enthalpies by 0.03 eV per atom and volumes by 1% on average. Its competing phases and elements may have used any of our builds. Put on one zero, their energies agreed within 0.13 meV per atom in nine of ten, but about one magnetic run in fifty ended in another state."}, "notes": ["A learned potential took the relaxation's first steps, and DFT finished it. No distortion of lower symmetry was looked for, except any that an order of spins or orbitals brings, so the crystal may be unstable against one.", "The hull is built from a list of measured and predicted phases of these elements, in the same method. Most of those were relaxed by a learned potential and then loosely by DFT, which in a few left the potential's cell as it was.", "The energies of the metals with a U, and of O₂, F₂ and Cl₂, each have a shift that is fitted to measured formation enthalpies.", "A label such as Mn1 counts that element's sites, in the structure's order.", "The formation energy is relative to Mn's fitted energy, black P (measured enthalpies usually start from red P or else from white P, which lies higher) and O₂'s fitted energy.", "Our list of phases has no other structure of this formula, so none was compared.", "The relaxed crystal is itself among the listed phases, one from the Materials Project.", "In our tests on oxides of divalent Mn or Ni, the gap in r²SCAN with a U was mostly too narrow, by up to 1.8 eV.", "r²SCAN+U can choose the wrong magnetic order, or give one to a crystal that really has none."], "values": {"formation_energy_eV_per_atom": -2.371, "energy_above_hull_meV_per_atom": 0, "band_gap_eV": 2.96, "gap_is_direct": false, "least_direct_gap_eV": 3.12, "density_g_per_cm3": 3.97, "volume_Å3_per_atom": 11.88, "magnetic_order": "antiferromagnetic", "kind_of_order_is_decided_in_this_method": true, "net_moment_μB_per_formula_unit": 0.0, "dimensions_of_bonding": 3, "is_polar": false, "nearest_neighbours_Å": {"P–O": 1.52, "Mn–O": 1.99}, "neighbours": {"Mn1, Mn2 and Mn3": "6 O at 2.03 to 2.39 Å", "Mn4": "5 O (4 at 1.99 to 2.25 and 1 at 2.52 Å)", "P1 and P2": "4 O at 1.52 to 1.57 Å", "O1, O2, O8 and O9": "1 P at 1.52 to 1.55 Å and 2 Mn at 2.10 to 2.39 Å", "O3": "1 P at 1.54 Å and 2 Mn at 2.06 and 2.36 Å", "O4": "4 Mn at 1.99 to 2.20 Å", "O5, O6 and O7": "1 P at 1.55 to 1.57 Å and 3 Mn at 2.06 to 2.52 Å"}, "shortest_distances_of_other_pairs_Å": {"Mn–Mn": 3.13}, "lowest_mixture_of_other_formulas": [{"formula": "Mn3(PO4)2", "space_group": "P2_1/c", "share_of_atoms": 0.867, "formation_energy_eV_per_atom": -2.431, "structure_is_from": "the Materials Project"}, {"formula": "MnO", "space_group": "Fm-3m", "share_of_atoms": 0.133, "formation_energy_eV_per_atom": -1.97, "structure_is_from": "the Materials Project"}], "energy_above_that_mixture_meV_per_atom": -1}, "structure": {"cell": {"a": 6.669, "b": 11.528, "c": 9.533, "beta": 103.39}, "sites": [["Mn", "4e", 0.029, 0.1311, 0.3203], ["Mn", "4e", 0.266, 0.1175, 0.7463], ["Mn", "4e", 0.3151, 0.6034, 0.4626], ["Mn", "4e", 0.4578, 0.6036, 0.118], ["P", "4e", 0.2063, 0.1732, 0.0741], ["P", "4e", 0.2594, 0.6301, 0.8111], ["O", "4e", 0.0075, 0.1111, 0.0819], ["O", "4e", 0.0404, 0.6694, 0.7419], ["O", "4e", 0.1752, 0.2023, 0.5152], ["O", "4e", 0.2556, 0.5587, 0.2328], ["O", "4e", 0.2688, 0.5089, 0.8868], ["O", "4e", 0.3202, 0.1929, 0.235], ["O", "4e", 0.3359, 0.0984, 0.9926], ["O", "4e", 0.3586, 0.7127, 0.9368], ["O", "4e", 0.3904, 0.6241, 0.6978]], "relaxed_in": "r²SCAN+U (U = 1.7 eV on Mn)", "before_relaxation": {"source": "a calculated one from the Materials Project", "space_group": "P2_1/c", "cell": {"a": 6.775, "b": 11.706, "c": 9.653, "beta": 103.81}, "sites": [["Mn", "4e", 0.0316, 0.1319, 0.3205], ["Mn", "4e", 0.2638, 0.1193, 0.7474], ["Mn", "4e", 0.3146, 0.6033, 0.4663], ["Mn", "4e", 0.4571, 0.5999, 0.119], ["P", "4e", 0.2055, 0.1714, 0.0746], ["P", "4e", 0.2608, 0.6298, 0.8153], ["O", "4e", 0.0082, 0.1095, 0.0817], ["O", "4e", 0.0437, 0.669, 0.744], ["O", "4e", 0.1735, 0.2048, 0.5162], ["O", "4e", 0.2528, 0.5581, 0.2348], ["O", "4e", 0.2695, 0.5101, 0.8937], ["O", "4e", 0.3192, 0.1912, 0.2358], ["O", "4e", 0.3348, 0.0975, 0.9935], ["O", "4e", 0.36, 0.7128, 0.9398], ["O", "4e", 0.3919, 0.6201, 0.7036]]}}, "notes_on_the_results": {"notes": ["Through their 6 O, Mn1 and Mn2 each share edges with 3 Mn and 1 P, and corners with 4 Mn (Mn–O–Mn 106 to 137°) and 3 P. Through its 6 O, Mn3 shares edges with 4 Mn, and corners with 2 Mn (Mn–O–Mn 120 to 121°) and 5 P. Through its 5 O, Mn4 shares edges with 2 Mn and 1 P, and corners with 6 Mn (Mn–O–Mn 106 to 137°) and 2 P. Through its 4 O, P1 shares edges with 2 Mn, and corners with 6 Mn. Through its 4 O, P2 shares an edge with 1 Mn, and corners with 7 Mn.", "Occupations of the d shells' natural orbitals, out of 1 for each spin, with U = 1.7 eV on Mn: Mn1, majority 1.00 × 3, 0.99, 0.98 and minority 0.08, 0.07, 0.04, 0.03, 0.02; Mn2, majority 1.00 × 3, 0.99, 0.98 and minority 0.10, 0.07, 0.04, 0.03, 0.02; Mn3, majority 1.00 × 3, 0.99 × 2 and minority 0.08, 0.07, 0.03, 0.02 × 2; Mn4, majority 1.00 × 2, 0.99 × 3 and minority 0.09, 0.06 × 2, 0.04, 0.02.", "The band gap is indirect, from the zone-boundary point k = (0.5, 0, 0) to Γ. The least direct gap lies at Γ. Here k is in the reciprocal axes of the conventional cell."]}, "run_times": {"relaxation_and_ground_state": ["The learned potential PET-OMat, first guess at the structure, which DFT may not use (60 atoms): 22 s on 4 vCPUs (AMD EPYC).", "r²SCAN+U single point, 4 runs (60 atoms, spin-polarised): from 65 s (12 k-points) to 9.4 min (60 k-points) on 4 vCPUs, summing to 20 min.", "r²SCAN+U single point (60 atoms, 60 k-points, spin-polarised): 4 s on one H100 GPU.", "r²SCAN+U relaxation, 4 runs (60 atoms, 12 k-points, spin-polarised, 5 steps): 43 to 90 s each on 16 vCPUs, summing to 4.4 min.", "r²SCAN+U single point, 76 runs (spin-polarised, light settings): from 9 s (60 atoms, 12 k-points) to 1.8 min (120 atoms, 8 k-points) on 16 vCPUs, summing to 42 min.", "r²SCAN+U single point with band energies, 2 runs (60 atoms, 60 k-points, spin-polarised): 2.1 min (bands at 10 k-points) and 4.2 min (bands at 50 k-points) on 16 vCPUs (AMD EPYC).", "Together these used 15 vCPU-hours and 4 s of an H100."]}}